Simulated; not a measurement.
{"formula": "MgHg3Se4", "space_group": "P-43m", "property": "dielectric response", "method": {"name": "r²SCAN perturbation theory for the field, and r²SCAN+rVV10 finite displacements for the vibrations, at 0 K", "program": "dft", "known_error": "In our tests against measurements, in r²SCAN, electronic permittivities were typically 5% off (81 crystals)."}, "notes": ["The remaining notes are on the crystal's structure and ground state.", "The ground state's two gaps alone don't show whether spin–orbit coupling has inverted the bands."], "caution": "Some of these results are doubtful; see the notes after them.", "structure": {"cell": {"a": 6.089}, "sites": [["Mg", "1a", 0, 0, 0], ["Hg", "3c", 0, 0.5, 0.5], ["Se", "4e", 0.2437, 0.2437, 0.2437]], "relaxed_in": "r²SCAN+rVV10", "starting_structure": "a calculated one, made by putting other elements into a structure from the Materials Project or the Crystallography Open Database and relaxing it with the learned potential PET-OMat"}, "values": {"static_permittivity": null, "electronic_permittivity": null, "ionic_permittivity": null, "refractive_index": null, "principal_refractive_indices": null, "birefringence": null, "reflectance_below_the_gap": null, "electronic_polarisability_Å3_per_formula_unit": null, "static_permittivity_tensor": null, "electronic_permittivity_tensor": null, "born_charges_e": null, "infrared_active_frequencies_cm-1": null, "permittivity_that_each_adds": null, "other_optical_frequencies_cm-1": null, "highest_polar_longitudinal_frequency_cm-1": null}, "ground_state": {"method": "r²SCAN+rVV10", "program": "dft", "energy_above_hull_meV_per_atom": 37, "magnetic_order": "none"}, "notes_on_the_results": {"notes": ["The numbers that follow are only as calculated, and are too unsure to count as results. In r²SCAN+rVV10 the least direct gap is only 0.29 eV, under our limit of 0.3 eV, below which the response to a field may not be converged.", "Electronic permittivity ε∞, with the ions held: 9.57. Well below the gap and above the vibrations, the mean gives a refractive index of 3.093. The least direct gap is only 0.29 eV in r²SCAN, whose gaps are usually too narrow, so the electronic permittivity and the figures that follow from it may be too large. In our tests r²SCAN's ε∞ was 7% above measurement in GaAs, but 29% in Cu₂O, whose band edge has d states.", "Born charges in e, as means over directions: Mg +1.83, Hg +2.90, Se −2.63 (principal values −2.79, −2.79 and −2.32).", "Static permittivity, with the ions free and the cell held: 19.3. Of the 9.76 that the ions add to the mean permittivity, 4.05 comes from the vibration at 31 cm⁻¹ (kinetic energy 62% Hg and 29% Se), 3.24 from that at 116 cm⁻¹ (56% Hg and 40% Se) and 1.88 from that at 148 cm⁻¹ (78% Se and 18% Hg). The polar vibrations' mean frequency, weighted by what each adds and taken over inverse squares, is 46 cm⁻¹.", "Optical vibrations at Γ, without the longitudinal shift, in cm⁻¹: 7 (×3), 31* (×3), 116* (×3), 148* (×3), 168 (×3), 171, 171 (×2), 279* (×3). Those marked * are infrared-active. The lowest optical vibration's kinetic energy is 85% Hg and 15% Se, and the highest one's 82% Mg and 18% Se. With the field that a long polar wave brings, the highest frequency in any direction is 289 cm⁻¹.", "The lowest frequency is too near zero to tell whether the crystal would distort, since for such a vibration a real one under 20 cm⁻¹ can't be told from an imaginary one.", "Spin–orbit coupling may invert the bands, and these values, which leave it out, could then be far off.", "The remaining notes are on the crystal's structure and ground state.", "In r²SCAN+rVV10, a gap as narrow as this crystal's is often half the real one, or less."]}, "run_times": {"this_property": ["r²SCAN+rVV10 finite-difference Γ-point phonons with their ground state, 2 runs (8 atoms): 59 s (256 k-points) and 2.2 min (686 k-points) on 16 vCPUs (AMD EPYC).", "r²SCAN DFPT permittivity and Born charges with their ground state (8 atoms, 256 k-points, further k-points of its own for the field's response): 1.9 min on 4 vCPUs (Intel Xeon 6975P-C).", "Together these used 58 vCPU-minutes."]}}